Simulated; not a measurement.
{"formula": "Cs2NaAuBr6", "space_group": "I4/mmm", "property": "relaxed structure and formation energy", "method": {"name": "r²SCAN+rVV10", "program": "dft"}, "notes": ["A learned potential took the relaxation's first steps, and DFT finished it. No distortion of lower symmetry was looked for, except any that an order of spins or orbitals brings, so the crystal may be unstable against one.", "The values with spin–orbit coupling rest on a further run, with no atom moved. All the others leave it out.", "The hull is built from a list of measured and predicted phases of these elements, in the same method. Most of those were relaxed by a learned potential and then loosely by DFT, which in a few left the potential's cell as it was.", "In our tests the cohesive energies of 22 transition metals missed by 0.4 eV per atom on average, and a compound carries its elements' errors in proportion.", "A label such as Br1 counts that element's sites, in the structure's order.", "The formation energy is relative to bcc Cs, bcc Na, fcc Au and solid Br₂."], "caution": "Some of these results are doubtful; see the notes after them.", "structure": {"cell": {"a": 7.576, "c": 11.856}, "sites": [["Cs", "4d", 0, 0.5, 0.25], ["Na", "2a", 0, 0, 0], ["Au", "2b", 0, 0, 0.5], ["Br", "4e", 0, 0, 0.2285], ["Br", "8h", 0.2709, 0.2709, 0]], "relaxed_in": "r²SCAN+rVV10", "before_relaxation": {"source": "a calculated one from the Alexandria database", "space_group": "I4/mmm", "cell": {"a": 7.828, "c": 12.328}, "sites": [["Cs", "4d", 0, 0.5, 0.25], ["Na", "2a", 0, 0, 0], ["Au", "2b", 0, 0, 0.5], ["Br", "4e", 0, 0, 0.2226], ["Br", "8h", 0.2755, 0.2755, 0]]}}, "values": {"formation_energy_eV_per_atom": -1.256, "energy_above_hull_meV_per_atom": 50, "cohesive_energy_eV_per_atom": 2.8, "band_gap_eV": 0.77, "gap_is_direct": false, "least_direct_gap_eV": 0.84, "density_g_per_cm3": 4.71, "volume_Å3_per_atom": 34.03, "magnetic_order": "none", "formation_energy_with_spin_orbit_eV_per_atom": -1.256, "band_gap_with_spin_orbit_eV": 0.7, "least_direct_gap_with_spin_orbit_eV": 0.81, "dimensions_of_bonding": 3, "is_polar": false, "nearest_neighbours_Å": {"Au–Br": 2.45, "Na–Br": 2.71, "Cs–Br": 3.8}, "neighbours": {"Cs": "12 Br (4 at 3.80 and 8 at 4.00 Å) [CsBr₁₂ cuboctahedron]", "Na": "6 Br (2 at 2.71 and 4 at 2.90 Å) [NaBr₆ octahedron]", "Au": "6 Br (4 at 2.45 and 2 at 3.22 Å) [AuBr₄ square]", "Br1": "1 Na at 2.71 Å, 1 Au at 3.22 Å and 4 Cs at 3.80 Å", "Br2": "1 Au at 2.45 Å, 1 Na at 2.90 Å and 4 Cs at 4.00 Å"}, "lowest_mixture_of_other_formulas": [{"formula": "Cs3Au2Br11", "space_group": "P2_1/c", "share_of_atoms": 0.4, "formation_energy_eV_per_atom": -0.949, "structure_is_from": "the Materials Project"}, {"formula": "CsAuBr3", "space_group": "I4/mmm", "share_of_atoms": 0.25, "formation_energy_eV_per_atom": -1.028, "structure_is_from": "the Materials Project"}, {"formula": "NaBr", "space_group": "Fm-3m", "share_of_atoms": 0.2, "formation_energy_eV_per_atom": -1.8, "structure_is_from": "the Materials Project"}, {"formula": "CsBr", "space_group": "Pm-3m", "share_of_atoms": 0.15, "formation_energy_eV_per_atom": -2.06, "structure_is_from": "the Materials Project"}], "energy_above_that_mixture_meV_per_atom": 50}, "notes_on_the_results": {"notes": ["Through its 6 Br, Na shares corners with 6 Au. Through its 6 Br, Au shares corners with 6 Na. That count leaves out Cs.", "Another structure of this formula, one from the Materials Project in space group Fm-3m, lies 26 meV per atom above the crystal.", "No moments survive from a start with parallel spins.", "The band gap is indirect, from the zone-boundary point k = (0.5, 0, 0.5) to the zone-boundary point k = (0.5, 0.5, 0.5). The least direct gap lies at the zone-boundary point k = (0.5, 0.5, 0.5). Here k is in the reciprocal axes of the conventional cell.", "In our tests on compounds of Rh, Ir, Pd, Pt or Au with oxygen or a halogen, so narrow a gap in r²SCAN+rVV10 was typically 45 to 65% narrower than HSE06's, which may itself be too wide."], "on_the_method": {"known_error": "On compounds with a large volume per atom in our tests, it missed measured formation enthalpies by 0.06 eV per atom and volumes by 1.7% on average. Its competing phases and elements may have used any of our builds. Put on one zero, their energies agreed within 0.13 meV per atom in nine of ten, but about one magnetic run in fifty ended in another state."}}, "run_times": {"relaxation_and_ground_state": ["The learned potential PET-MAD, first guess at the structure, which DFT may not use (10 atoms): 10 s on 4 vCPUs (AMD EPYC).", "r²SCAN+rVV10 single point, 4 runs (10 atoms): from 6 s (128 k-points) to 7 s (3×3×3 k-mesh, spin-polarised) on 4 vCPUs (AMD EPYC), summing to 25 s.", "r²SCAN+rVV10 relaxation (10 atoms, 75 k-points, 7 steps): 6 s on 16 vCPUs (AMD EPYC).", "r²SCAN+rVV10 single point with band energies (10 atoms, 75 k-points, bands at 61 k-points): 5 s on 16 vCPUs (AMD EPYC).", "r²SCAN+rVV10 single point with band energies, 2 runs (10 atoms, 75 k-points): 6 s (bands at 10 k-points) and 8 s (bands at 31 k-points) on 4 vCPUs (AMD EPYC).", "r²SCAN+rVV10+SOC single point with band energies (10 atoms, 75 k-points, bands at 10 k-points): 6 s on 16 vCPUs (AMD EPYC).", "Together these used 7.8 vCPU-minutes."]}}